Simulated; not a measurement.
{"film": "amorphous Ga–Zn oxide (Ga:Zn = 1:1)", "defect": "one H in an oxygen vacancy", "method": "Plane-wave PAW DFT in VASP 6.6.1, with the potentials In_d, Ga_d_GW, Zn, O and H, at 450 eV, in a periodic amorphous cell of about 72 metal atoms, made self-consistent at the one k-point (¼, ¼, ¼). Each run begins with a rough one in PBEsol, which in a charged cell gives a BRMIX warning, as it starts from neutral atoms. Every run is a single point at a structure that r²SCAN relaxed in our DFT code, in a cell that a learned potential had quenched. A defect's structure is a minimum from a search about one site. It needn't be the lowest there, nor its charge the stable one. The cell has one defect for about 100 O, and a uniform background cancels any charge. Its O are matched to the perfect film's by the least movement, which also names any vacant site, and a distance from the defect is from the nearest of that site and its H. r²SCAN and LAK are meta-GGAs, and HSE06 is a screened hybrid. A shift is a core electron's binding energy, as XPS sees it, less its element's mean in the perfect cell. An initial-state shift has no hole, and is that of the depth of r²SCAN's 1s level, for the metals too. A shift with the hole comes from the cost in total energy of taking an electron from one atom's O 1s, In 3d, Ga 2p or Zn 2p shell and out of the cell, while the valence electrons relax, without spin, and the atoms and the other core electrons are held. That cost less the 1s level's depth is set against its mean over eight O, or two atoms of that metal, drawn at random from the perfect cell, and the difference is added to the initial-state shift. A defect's cell is aligned with the perfect one on the levels of the half of the atoms that lie furthest from the defect. The atoms described are any hydroxyl's O, the nearest metal to any H on metal and, where electrons are trapped, the nearby metal or pair of metals whose spheres gain most s electrons in r²SCAN. Beside an H, those must also match the metals that hold the electrons in our DFT code. If that leaves no O or no metal, the most changed one is added, which is that within 4 Å whose 1s level the defect moves most, up or down. In, Ga and Zn count as bonded to O within 2.65, 2.35 and 2.5 Å, and to H within 2.45, 2.2 and 2.25, and H to O within 1.3.", "film's_making": "The film is modelled by 8 cubic, periodic and stoichiometric cells of 162 atoms, with no surface and no hydrogen of their own. A learned potential cooled each from a melt, at 10 K/ps from 1,900 to 700 K, at no pressure. r²SCAN relaxed the cells to zero pressure, though a cube keeps a shear stress of about 1 GPa, and aged them: it put a vacancy (neutral, and +2) or a proton at each O, or a hydride beside each metal atom, relaxed, undid that and relaxed again, and kept any form that was over 0.04 eV lower with no O–O or metal–metal bond. A wider search can still find lower ones. A sputtered or ALD film isn't made so, and its structure may differ.", "known_errors": "An initial-state shift can have the wrong sign beside a defect: in our first 450 or so defects, r²SCAN's hole added 0.4 to 1.0 eV at a hydroxyl, and took 0.3 to 1.0 eV from a metal with trapped electrons, 0.2 ± 0.1 from a hydride's metal and 0.1 ± 0.2 from an O beside a vacancy. Beside a charged defect that was alone, with no free carriers, the shifts would be roughly 0.2 eV higher for each positive charge and lower for each negative one, which can be 100% of them, and that isn't added. The few drawn atoms leave the zero of the shifts with a hole unsure by about 0.04 eV, or 8% of a shift of 0.5 eV. In five defects' cells, a cutoff of 600 eV or four k-points moved r²SCAN's shifts by at most 0.01 eV, or 2% of their mean size. Between gases, such shifts were within about 5% of those of PySCF with all electrons, though each metal had only two or three gases. No larger cell was tried, and no second code has repeated a film.", "lab_check": "Against hydroxyls' measured O 1s shifts in eight crystalline hydroxides and oxyhydroxides, r²SCAN's were 14% (0.16 eV) off on average, mostly too small, which passes our bar of 25%. LAK's and HSE06's were 12% off. In amorphous InGaZnO₄, ZnGa₂O₄ and ZnAl₂O₄, seven separations of O 1s from a metal's line, less the same in that metal's own oxide, were 92% (0.23 eV) off in r²SCAN, which misses that bar, though the sources themselves scatter by 0.1 to 0.3 eV. The shifts of metal–metal bonds in GaSe and InSe had the right sign and were 33% too small, but are too few for a test. No shift at a vacancy or a hydride was checked.", "series": "XPS shifts: single H atoms in oxygen vacancies in amorphous Ga–Zn oxide (Ga:Zn = 1:1)", "cell": {"name": "cell 3, site 128", "atoms_with_no_defect": "Ga36 Zn36 O90", "side_Å": 12.71, "film's_density_g/cm³": 5.17}, "charge": "−1", "hydrogen_is": "H on metal", "metals_about_the_vacant_site_in_the_perfect_film": "GaZn3", "atoms_within_4_Å_of_the_defect_or_described_below,_by_their_numbers_in_this_cell,_xyz_in_Å": "the vacant site: 0.16 -0.42 0.55; H 161: 0.00 0.00 0.00; Zn 44: -0.11 1.50 0.63; Zn 66: -0.92 -1.45 -0.25; O 118: 0.09 -2.16 1.36; Ga 4: 1.83 -1.77 0.67; O 75: 2.39 0.09 1.44; Zn 37: -0.43 -1.05 2.98; O 158: 0.07 2.49 -1.07; O 130: 2.53 -0.83 -0.83; O 150: -2.70 -0.74 -0.32; O 90: -1.96 1.86 1.16; O 135: -2.25 -0.68 2.57; Ga 32: -2.93 0.30 1.19; O 134: 0.84 0.04 -3.06; O 101: -0.56 -2.72 -1.63; Ga 5: 0.94 1.78 -2.51; Ga 6: 1.78 0.94 3.04; O 132: 0.75 2.43 2.07; Ga 28: 3.23 0.88 -0.16; O 124: 1.90 -3.37 -0.35; O 100: 0.12 0.75 3.92; Ga 26: 2.29 -0.97 -2.63; O 137: 2.73 1.65 -1.93; O 149: 3.21 -2.55 1.67; Zn 54: -0.34 -3.86 2.37; Ga 15: 1.35 -1.96 4.37", "about_this_form": ["A wider search in r²SCAN has since found a lower form at this site and charge.", "Its H is bonded as at charge +1, and metals nearby trap the two further electrons. Except in Ga-rich films with no In, such forms nearly always lie over their site's form at +1 in HSE06, even with the Fermi level at the conduction edge."], "atoms": [{"line": "O 1s of atom 150", "is": "the most changed O within 4 Å", "neighbours_(and_how_many_O_each_metal_has)": "Ga at 1.84 Å (4 O), Zn at 1.92 Å (3 O), Zn at 1.93 Å (4 O)", "from_the_defect_Å": 2.82, "in_the_perfect_film": "Ga at 1.88 Å (4 O), Zn at 1.97 Å (3 O), Ga at 2.12 Å (5 O), Zn at 2.16 Å (4 O)", "moved_from_there_Å": 0.77, "initial-state_shift_in_r²SCAN_eV": -0.38, "of_which_the_change_from_the_perfect_film_eV": -0.84, "shift_with_the_hole_eV": {"r²SCAN": -0.47, "LAK": -0.47, "HSE06": -0.49}}, {"line": "Zn 2p of atom 44", "is": "the nearest metal to an H on metal", "neighbours": "O at 1.92, 1.95 and 1.97 Å; H at 1.63 Å; nearest metal Ga at 3.09 Å", "from_the_defect_Å": 1.63, "in_the_perfect_film": "O at 1.91, 1.92, 1.96 and 2.01 Å; nearest metal Zn at 2.87 Å", "moved_from_there_Å": 0.13, "initial-state_shift_in_r²SCAN_eV": 0.11, "of_which_the_change_from_the_perfect_film_eV": 0.2, "shift_with_the_hole_eV": {"r²SCAN": -0.21, "LAK": -0.25, "HSE06": -0.26}}, {"line": "Ga 2p of atom 15", "is": "a metal with a share of the trapped electrons", "neighbours": "O at 1.87, 1.90 and 1.93 Å; nearest metal Zn at 2.43 Å", "from_the_defect_Å": 4.28, "in_the_perfect_film": "O at 1.83, 1.84, 1.85 and 1.88 Å; nearest metal Zn at 2.97 Å", "moved_from_there_Å": 0.27, "s_electrons_gained_in_r²SCAN": 0.12, "initial-state_shift_in_r²SCAN_eV": -0.42, "of_which_the_change_from_the_perfect_film_eV": -0.23, "shift_with_the_hole_eV": {"r²SCAN": -0.93, "LAK": -0.99, "HSE06": -1.01}}, {"line": "Zn 2p of atom 37", "is": "a metal with a share of the trapped electrons", "neighbours": "O at 1.90, 2.03 and 2.11 Å; nearest metal Ga at 2.43 Å", "from_the_defect_Å": 2.58, "in_the_perfect_film": "O at 1.89, 1.96, 1.97 and 2.03 Å; nearest metal Zn at 2.87 Å", "moved_from_there_Å": 0.69, "s_electrons_gained_in_r²SCAN": 0.08, "initial-state_shift_in_r²SCAN_eV": 0.76, "of_which_the_change_from_the_perfect_film_eV": 0.71, "shift_with_the_hole_eV": {"r²SCAN": 0.07, "LAK": 0.04, "HSE06": -0.03}}], "other_atoms_within_4_Å": {"columns": "the atom (and its neighbours), its distance from the defect in Å, its initial-state shift in r²SCAN, and the change in that from the perfect film, in eV", "rows": ["Zn 66 (3 O and 1 H, was 3 O) 1.70 0.15 -0.48", "O 118 (GaZn3, was GaZn2) 1.92 0.09 -0.06", "Ga 4 (5 O) 2.15 -0.31 -0.04", "O 75 (Ga3Zn) 2.46 -0.05 -0.17", "O 158 (Ga2Zn) 2.71 -0.07 -0.26", "O 130 (Ga3, was Ga3Zn) 2.78 -0.30 -0.15", "O 90 (Ga2Zn) 2.94 -0.47 -0.15", "O 135 (GaZn2) 3.15 -0.51 -0.30", "Ga 32 (4 O) 3.18 -0.56 -0.27", "O 134 (Ga2Zn) 3.18 -0.12 -0.36", "O 101 (GaZn2) 3.22 -0.52 -0.12", "Ga 5 (4 O) 3.22 -0.33 -0.13", "Ga 6 (5 O) 3.26 -0.44 -0.35", "O 132 (GaZn3) 3.28 -0.66 -0.33", "Ga 28 (5 O) 3.35 -0.15 -0.12", "O 124 (Ga3Zn, was Ga2Zn) 3.54 -0.83 0.01", "O 100 (GaZn3) 3.57 -0.30 -0.45", "Ga 26 (4 O) 3.62 0.09 -0.19", "O 137 (Ga2Zn2) 3.73 -0.16 -0.16", "O 149 (Ga2Zn) 3.88 -0.46 -0.17", "Zn 54 (4 O) 3.92 0.60 0.43"]}, "initial-state_shifts_in_r²SCAN_of_the_cell's_89_O": {"mean_change_from_the_perfect_film_of_the_14_within_4_Å_eV": -0.25, "greatest_eV": {"here": 1.03, "at_the_same_sites_in_the_perfect_film": 1.06}, "number_over_+0.8_eV": {"here": 3, "at_the_same_sites_in_the_perfect_film": 5}}, "rough_addition_to_the_shifts_beside_the_defect_if_it_were_alone,_with_no_background_or_free_carriers,_as_a_point_charge_in_the_film's_calculated_static_permittivity_eV": -0.25, "mean_seconds_for_one_hole_on_16_vCPUs,_with_the_last_two_starting_from_r²SCAN's_orbitals": {"the start in PBEsol": 231, "r²SCAN": 282, "LAK": 305, "HSE06": 2625}, "run_times": ["r²SCAN ground state, with core levels and field gradients, in VASP, 2 runs (162 atoms): 385 to 754 s each on 16 vCPUs (AMD EPYC, Intel Xeon).", "single points with a core hole in r²SCAN, then LAK, then HSE06, in VASP, 4 runs (162 atoms): 2,762 to 4,603 s each on 16 vCPUs (AMD EPYC, Intel Xeon).", "LAK ground state, with core levels and field gradients, in VASP (162 atoms): 2,965 s on 16 vCPUs (AMD EPYC).", "HSE06 ground state, with core levels and field gradients, in VASP (162 atoms): 3,402 s on 16 vCPUs (Intel Xeon)."]}